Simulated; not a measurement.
{"formula": "PtAuBi6", "space_group": "R-3", "property": "plasma frequency and Fermi velocity", "method": {"name": "r²SCAN+rVV10", "program": "The DFT code and BoltzTraP2 26.3.1", "known_error": "In our tests on 28 metals, its plasma frequencies missed the measured ones by 13% in the median and were mostly too high, most of all in the magnets Fe and FeSn, at 1.7 and 2.6 times the measured."}, "notes": ["BoltzTraP2 interpolated the bands from 12364 irreducible k-points. The sums over the Fermi surface are at 300 K, without spin–orbit coupling. The plasma frequency is Drude's, unscreened. All electrons are taken to have one mean free path λ, which isn't calculated. Correlations that make electrons heavier are left out."], "caution": "The crystal's structure or ground state is in some doubt; see the notes after the results.", "structure": {"cell": {"a": 6.956, "c": 16.089}, "sites": [["Pt", "3a", 0, 0, 0], ["Au", "3b", 0, 0, 0.5], ["Bi", "18f", 0.0182, 0.2975, 0.752]], "relaxed_in": "r²SCAN+rVV10", "starting_structure": "a calculated one from the Alexandria database"}, "values": {"plasma_frequency_eV": 4.92, "rms_fermi_velocity_1e5_m_per_s": 7.74, "resistivity_times_mean_free_path_1e-16_ohm_m2": 16.8, "lowest_plasma_frequency_eV": 4.86, "highest_plasma_frequency_eV": 5.04, "resistivity_times_mean_free_path_along_best_axis_1e-16_ohm_m2": 16.1, "resistivity_times_mean_free_path_along_worst_axis_1e-16_ohm_m2": 17.1}, "ground_state": {"method": "r²SCAN+rVV10", "program": "dft", "energy_above_hull_meV_per_atom": 60, "magnetic_order": "none"}, "notes_on_the_results": {"notes": ["The plasma frequency is 4.86 eV in the ab plane and 5.04 along c, with a root mean square of 4.92. On their own k-mesh, these sums have 0.44 states per eV and atom at the Fermi level.", "The resistivity times λ is 17.1 × 10⁻¹⁶ Ω m² in the ab plane and 16.1 along c, with a harmonic mean of 16.8.", "The remaining notes are on the crystal's structure and ground state.", "Spin–orbit coupling takes the ground state's density of states at the Fermi level from 0.44 to 0.63 per eV per atom. So large a change may come from a sharp peak, and is then unreliable."]}, "run_times": {"this_property": ["r²SCAN+rVV10 single point with band energies, 20 runs (8 atoms, 6×6×6 k-mesh): from 7 s (bands at 60 k-points) to 80 s (bands at 1,546 k-points) on 16 vCPUs, summing to 12 min.", "BoltzTraP2, band interpolation and Boltzmann transport, 4 runs (8 atoms): from 5 s (5 bands, 60 irreducible k-points) to 21 s (6 bands, 1,342 irreducible k-points) on 4 vCPUs (AMD EPYC), summing to 42 s.", "BoltzTraP2, band interpolation and Boltzmann transport, 2 runs (8 atoms): 51 s (5 bands, 4,075 irreducible k-points) and 7.5 min (6 bands, 12,364 irreducible k-points) on 32 vCPUs (AMD EPYC).", "Together these used 7.7 vCPU-hours."]}}